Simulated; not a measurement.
{"formula": "Hf3Ir2CuAl3", "space_group": "P-62m", "property": "optical response and colour of a metal", "method": {"name": "r²SCAN", "program": "dft", "known_error": "In our tests on 21 metals, its reflectance near 633 nm missed the measured one by 4 percentage points in the median, but by 19 to 28 in copper, TiN and AuAl₂, and in an earlier test by 38 in VN."}, "notes": ["The spectrum is that of independent particles, without local fields or spin–orbit coupling. The free electrons' damping isn't calculated, but taken as 0.1 eV. The transitions between bands are smeared by 0.1 eV, and their lifetimes, which would smooth peaks and dips, are left out.", "A reflectance is a flat surface's at normal incidence, and the colour is that of its mirror reflection in daylight. They and ε are means over polarisations. The film is free-standing and has that mean ε, and the sunlight is AM1.5G. The sphere is far smaller than the wavelength, and a value for a range is a mean over photon energy.", "The lowest plasmon is taken as the first energy at which ε₁ rises through zero with an ε₂ under 2, or under 5 if that zero is sharp. The strongest peak of energy loss can lie far higher. Over 8 eV ε₁ often grazes zero, so the plasmon can be many eV wide, and another zero could have counted. Its energy hasn't been tested against measurement."], "caution": "Some of these results are doubtful; see the notes after them.", "values": {"unscreened_plasma_energy_of_free_electrons_eV": 3.48, "least_unscreened_plasma_energy_over_polarisations_eV": 1.22, "polarisation_of_plasmon_and_onset": "along c", "lowest_plasmon_eV": 17.38, "interband_onset_eV": null, "reflectance_percent": {"450 nm": 51, "550 nm": 54, "633 nm": 59, "650 nm": 60}, "permittivity_at_633_nm": {"ε1": -2.1, "ε2": 26}, "interband_ε2": {"0.5 eV": 8.0, "0.75 eV": 23, "1 eV": 36, "1.25 eV": 42, "1.5 eV": 35, "2 eV": 24, "3 eV": 17, "5 eV": 12}, "plasmonic_quality_−ε1/ε2_at_633_nm": 0.08, "colour_CIELAB": {"L*": 78, "a*": 3, "b*": 2, "C*": 3}, "sunlight_absorbed_by_an_opaque_piece_percent": 42, "daylight_through_a_10_nm_film_percent": 21, "width_of_hyperbolic_range_eV": 0.42, "absorption_of_a_small_sphere_in_water_um2_per_um3": {"400 to 700 nm": 13, "700 to 1350 nm": 3.6}, "mean_interband_ε2_from_800_to_2500_nm": 31}, "structure": {"cell": {"a": 7.184, "c": 3.362}, "sites": [["Hf", "3f", 0.4001, 0, 0], ["Ir", "2d", "1/3", "2/3", 0.5], ["Cu", "1a", 0, 0, 0], ["Al", "3g", 0.7428, 0, 0.5]], "relaxed_in": "r²SCAN", "starting_structure": "a calculated one from the Open Quantum Materials Database"}, "ground_state": {"method": "r²SCAN", "program": "dft", "energy_above_hull_meV_per_atom": 11, "magnetic_order": "none"}, "notes_on_the_results": {"notes": ["The free electrons' plasma energy is 3.48 eV (1.2 across c and 5.8 along c). The plasmon is given for light polarised along c, where the crystal conducts best. That polarisation's ε₁ first rises through zero at 1.59 eV, but with an ε₂ of 23 that is too damped to count as a plasmon. The lowest zero that is sharp, or has little loss, is the plasmon at 17.38 eV.", "Up to 8 eV, the mean ε₂ of the transitions between bands has a local peak of 43 at 1.2 eV. For light polarised along c, the ε₂ of the transitions between bands is already over 1 at 0.3 eV, the lowest energy that is looked at, so no onset is given. A clear window, in which it stays under 1 just above the plasmon, is looked for only where the plasmon lies under 5 eV.", "At 633 nm, depending on the polarisation, it reflects 61% across c and 55% along c, a contrast of 6 points.", "The absorption of a small sphere of it in water has no strong, clear peak between 0.5 and 5 eV, but rises to 45 μm² per μm³ by 5 eV. The sphere's plasmon needs ε₁ near −3.5 and a small ε₂.", "From 0.3 eV, the lowest energy that is looked at, to 0.72 eV the crystal is hyperbolic: ε₁ is negative for one polarisation and positive for another, and in both larger in size than ε₂. The loss matters least at 0.44 eV, where ε is 40 + 8.8i across c and −129 + 43i along c. Its upper end is set by the negative ε₁, and just beyond it ε is −23 + 24i along c.", "Its free electrons move almost only along one direction. Such a metal often opens a gap by a Peierls distortion, which needs a larger cell or less symmetry than the relaxation allows."]}, "run_times": {"this_property": ["r²SCAN single point with independent-particle optics (9 atoms, 468 k-points, 143 bands, k·p interpolation between the k-points): 95 s on 4 vCPUs (AMD EPYC)."]}}